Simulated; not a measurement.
{"formula": "TlV3O6(SeO3)2", "space_group": "P6_3", "property": "electric field gradients and quadrupole couplings", "method": {"name": "r²SCAN", "program": "dft", "known_error": "In our tests on 74 crystals, 83 quadrupole couplings of various elements lay typically 10% from the measured ones, and within 25% four times in five, though small ones can be far off."}, "notes": ["The gradients are for atoms at rest. Vzz is the tensor's principal value of largest size. A coupling is the size of eQVzz/h, for the isotope's tabulated quadrupole moment Q (Stone, IAEA, INDC(NDS)-0833, 2021). A site's number counts its element's sites in the structure's order.", "Spin–orbit coupling is left out, which can move the gradients at and beside Tl. In our tests it moved some heavy elements' by next to nothing, and Bi's in Bi₂Se₃ by over half.", "We haven't compared a gradient at Tl with measurement, so the known error doesn't cover it.", "The remaining notes are on the crystal's structure and ground state.", "In our tests on thirteen oxides of pentavalent V, the gap in r²SCAN was from 13% narrower than the measured one to 30% wider, and more often wider."], "caution": "The crystal's structure or ground state is in some doubt; see the notes after the results.", "values": {"sites": {"Tl": {"Vzz_1e21_V_per_m2": 4.32, "asymmetry": 0.0}, "V": {"Vzz_1e21_V_per_m2": -5.7, "asymmetry": 0.67, "Vzz_axis": "at 40° to its shortest bond (to O)", "isotope": "51V", "quadrupole_coupling_size_MHz": 7.17, "highest_NQR_line_MHz": 1.46}, "Se1": {"Vzz_1e21_V_per_m2": -38.7, "asymmetry": 0.0}, "Se2": {"Vzz_1e21_V_per_m2": -38.0, "asymmetry": 0.0}, "O1": {"Vzz_1e21_V_per_m2": -3.73, "asymmetry": 0.58, "isotope": "17O", "quadrupole_coupling_size_MHz": 2.31, "highest_NQR_line_MHz": 0.654}, "O2": {"Vzz_1e21_V_per_m2": 13.8, "asymmetry": 0.26, "isotope": "17O", "quadrupole_coupling_size_MHz": 8.52, "highest_NQR_line_MHz": 2.52}, "O3": {"Vzz_1e21_V_per_m2": -3.85, "asymmetry": 0.77, "isotope": "17O", "quadrupole_coupling_size_MHz": 2.38, "highest_NQR_line_MHz": 0.654}, "O4": {"Vzz_1e21_V_per_m2": 13.9, "asymmetry": 0.22, "isotope": "17O", "quadrupole_coupling_size_MHz": 8.59, "highest_NQR_line_MHz": 2.55}}}, "structure": {"cell": {"a": 7.096, "c": 11.607}, "sites": [["Tl", "2b", "1/3", "2/3", -0.0379], ["V", "6c", 0.1233, 0.334, 0.3203], ["Se", "2a", 0, 0, 0.1013], ["Se", "2b", "1/3", "2/3", 0.5438], ["O", "6c", 0.0801, 0.5383, 0.2956], ["O", "6c", 0.1174, 0.8662, 0.1653], ["O", "6c", 0.1224, 0.8699, 0.8529], ["O", "6c", 0.1983, 0.7825, 0.4813]], "relaxed_in": "r²SCAN", "starting_structure": "a measured one from the Crystallography Open Database"}, "ground_state": {"method": "r²SCAN", "program": "dft", "energy_above_hull_meV_per_atom": 0, "magnetic_order": "none"}, "notes_on_the_results": {"notes": ["By Löwdin's projections, V's d orbitals hold 3.21 electrons, and dxy + dx²−y² − (dxz + dyz)/2 − dz² is −0.17, with z along the axis of Vzz. These counts move charge from anions to cations, so they compare only between sites with like neighbours, and to about 0.03 electron. A positive imbalance makes Vzz more positive, but uneven p orbitals, which aren't counted, often outweigh it.", "The remaining notes are on the crystal's structure and ground state.", "The crystal's relaxation moved far from the starting structure."]}, "run_times": {"this_property": ["r²SCAN single point with electric field gradients (36 atoms, 108 k-points): 19 s on 16 vCPUs (AMD EPYC).", "r²SCAN single point (36 atoms, 108 k-points): 28 s on 16 vCPUs (AMD EPYC).", "Together these used 13 vCPU-minutes."]}}